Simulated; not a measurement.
{"material": "amorphous SiO₂/largely crystalline HfO₂ with an oxide layer of 75% Ge and 25% Pr", "family": "dipole layers between amorphous silica and largely crystalline hafnia", "design": {"dopant": "Ge", "codopant": "Pr", "share": 25}, "added_cations_1e14_per_cm2": {"Ge": 5.44, "Pr": 1.81}, "method": "Learned potentials made this structure. NEP89 quenched the two films, and PET-MAD relaxed them, and then, with every mass set to 25 u, melted the middle of the stack at 5000 K, held it at 3200 K for 4.5 ps, cooled it to 1400 K in 9 ps and then to 100 K, and relaxed it. r²SCAN in our DFT code at 500 eV (PAW, Γ point, dipole correction) then relaxed it for up to 12 steps, towards 0.12 eV/Å. Atoms tagged 0 stayed where the potentials put them, and those tagged 2 moved as one body. The undoped stacks' and crystalline oxides' values were calculated beforehand in our DFT code, with the same PAW files. A threshold shift is the vacuum step of a blank, which is the same stack with a layer of HfO₂, less this stack's. The learned potential is poor for open 4f shells, so it melted La in place of Pr, and only the DFT relaxation tells the two apart. There Pr is trivalent, with its 4f electrons held in the core, so their levels are left out of the gap.", "check_against_measurements": "This method missed its check: for six elements, differences between mean shifts were 0.32 V off, where 0.25 was allowed and predicting no change gives 0.44. That supports a large change's direction, and not its size. The other quantities are unchecked. No measured shift was compared for Ge. No measured shift was compared for Pr.", "limits": "There is no silicon channel, gate metal or fixed charge, and the layer was put at the interface by hand. The potentials have no explicit long-range electrostatics. PET-MAD's energies favour large dipoles more than r²SCAN's do, so it probably exaggerates differences between layers. The slab's free faces can set its gap. The melt's height is fixed by an assumed volume for each oxide, which the added thickness mostly repeats.", "note": "This is one small glass. Its step scatters from glass to glass by 0.6 to 1.2 V, depending on the layer, so only the mean of many is a prediction. A state's shares are as our DFT code divides it among the atoms, and another division would give other shares.", "caution": "Some of these results are doubtful; see the notes after them.", "zero_of_the_shifts": "The blank only adds HfO₂ to HfO₂, which should shift nothing, yet its vacuum step lies 0.26 ± 0.05 V from that of the stack with no layer, for an unknown cause. So the zero of these shifts is unsure by about that much, and those from the blank were mostly more negative than the measured ones. This layer's mean shift is negative from the blank and positive from the stack with no layer, so the calculation doesn't show which way it moves a threshold.", "threshold_shift_of_all_cells_V": {"mean": -0.194, "standard_error": 0.071, "cells": 126, "mean_from_the_stack_with_no_layer": 0.079}, "r2SCAN": {"vacuum_step_hafnia_less_silica_eV": -1.327, "slab_gap_eV": 3.89, "highest_filled_state_shares": {"Si": 0.0, "O": 0.95, "Hf": 0.04, "Ge": 0.0, "Pr": 0.0}, "lowest_empty_state_shares": {"Si": 0.0, "O": 0.54, "Hf": 0.17, "Ge": 0.26, "Pr": 0.02}, "threshold_shift_V": -0.514, "largest_force_left_eV_per_angstrom": 0.087, "dopants": {"Ge": {"effective_coordination_number": 4.12, "oxygen_bond_angstrom": 1.767, "share_of_its_oxygens_on_Si": 0.18, "share_of_its_oxygens_on_Hf": 0.64}, "Pr": {"effective_coordination_number": 6.34, "oxygen_bond_angstrom": 2.45, "share_of_its_oxygens_on_Si": 0.14, "share_of_its_oxygens_on_Hf": 0.79}}, "Si_O_Si_bridges": 46, "oxygens_on_one_Si": 4, "O_O_bonds": 0}, "structure_from_the_learned_potentials": {"cell_angstrom": [10.5, 10.5, 29.0], "elements": "Si O O O O Si Si O O O Si O Si O O Si Si O Si Si O O O O O O O Si O O Si O O O O O O O Si O Si Si O O Si O Si O O O O Si O O O O Si O O O Si O O Si O O Si O O Si Si Si O O O O Hf O O Hf Hf O O O O O Hf O O O O O Hf O O O Hf O O O O O O Hf O O Hf Hf Hf O O O O O Hf O O Hf Hf Hf O O Hf O O Hf O O O O Hf Hf O O Hf O Hf O Hf Hf O Hf Hf O O O O O Ge Ge Ge O Ge O O Pr O O O O Ge O O Ge O Pr O", "tags": "11111010010010001101010101001101001111001001101010010010000111100101101111211121121112111212112221221111212212122111111222222121212211222212222211111111111111111111111", "positions_angstrom": [[5.82, 6.319, 12.411], [6.994, 9.84, 11.802], [2.252, 8.338, 11.221], [8.694, 0.573, 13.248], [8.304, 4.955, 13.023], [1.683, 9.349, 5.772], [9.111, 7.009, 9.423], [3.358, 4.165, 8.367], [4.925, 0.256, 5.529], [3.354, 6.267, 14.482], [9.61, 0.079, 5.956], [5.833, 0.377, 7.996], [3.157, 1.905, 11.158], [0.012, 7.313, 8.648], [5.95, 8.423, 5.2], [5.747, 9.278, 8.266], [7.915, 2.55, 9.815], [1.963, 2.966, 11.272], [7.364, 8.308, 6.044], [5.83, 3.136, 11.66], [2.105, 6.207, 7.615], [0.117, 4.428, 12.171], [8.967, 1.576, 5.778], [6.88, 7.147, 11.508], [4.511, 8.769, 7.32], [5.72, 8.866, 9.809], [7.072, 8.589, 7.627], [4.584, 9.181, 5.726], [8.346, 1.211, 10.638], [2.736, 0.429, 11.665], [1.116, 0.447, 8.077], [4.392, 2.504, 11.974], [8.209, 4.13, 6.468], [3.106, 8.949, 5.048], [7.832, 9.389, 16.287], [6.268, 6.439, 13.963], [6.335, 2.885, 10.117], [6.798, 2.117, 12.541], [8.014, 2.541, 6.7], [8.266, 6.064, 8.368], [10.265, 0.161, 13.39], [0.682, 6.831, 7.243], [0.907, 7.991, 6.165], [0.373, 9.942, 12.095], [7.011, 8.577, 10.775], [1.533, 2.036, 8.062], [7.648, 0.807, 12.042], [8.243, 2.182, 8.272], [1.383, 4.99, 9.806], [2.145, 10.183, 7.084], [6.48, 2.259, 6.292], [1.666, 9.848, 11.086], [10.131, 0.107, 7.513], [10.202, 5.732, 6.587], [5.743, 4.741, 11.945], [7.892, 6.78, 5.875], [8.597, 5.654, 6.819], [3.987, 2.076, 7.102], [8.492, 9.428, 5.636], [9.372, 6.241, 10.82], [1.489, 4.501, 11.359], [3.568, 6.492, 9.826], [8.668, 3.796, 10.536], [5.31, 1.259, 6.733], [0.48, 10.253, 5.078], [3.586, 1.799, 9.612], [3.064, 2.584, 8.3], [1.245, 10.3, 9.584], [8.374, 8.392, 9.901], [2.675, 5.5, 8.935], [3.13, 6.972, 11.335], [9.166, 4.874, 11.65], [4.431, 2.515, 17.184], [3.882, 2.661, 19.735], [1.961, 9.232, 22.138], [7.675, 5.036, 16.0], [7.218, 9.534, 18.284], [8.591, 8.255, 18.939], [8.959, 9.232, 22.136], [3.663, 0.511, 16.815], [2.015, 6.695, 19.846], [3.711, 8.906, 23.95], [3.843, 7.832, 20.08], [10.46, 8.219, 16.85], [0.201, 0.071, 20.283], [1.956, 1.259, 21.936], [0.223, 3.976, 18.618], [0.231, 5.274, 20.317], [3.625, 5.241, 20.245], [5.46, 3.98, 22.136], [9.136, 2.777, 18.019], [8.961, 3.984, 22.14], [5.369, 6.296, 19.75], [2.926, 4.482, 16.323], [3.71, 1.213, 23.89], [0.209, 6.465, 23.901], [3.712, 10.345, 22.42], [0.213, 3.201, 15.983], [7.21, 6.464, 23.896], [1.961, 3.984, 22.135], [0.3, 7.806, 20.053], [7.259, 0.052, 20.183], [3.694, 0.218, 20.345], [5.402, 1.385, 19.834], [0.213, 3.654, 23.95], [5.875, 8.012, 18.605], [5.46, 7.759, 23.526], [0.209, 10.347, 22.421], [7.464, 4.075, 17.806], [7.209, 3.654, 23.952], [2.063, 8.163, 18.375], [0.209, 8.907, 23.949], [8.958, 1.26, 21.94], [7.116, 2.579, 19.472], [3.553, 4.172, 18.242], [5.451, 0.204, 18.176], [9.129, 0.211, 18.16], [8.916, 1.501, 19.767], [9.086, 6.587, 19.866], [8.959, 7.76, 23.527], [8.961, 6.511, 21.942], [3.711, 6.464, 23.898], [5.459, 2.508, 23.526], [5.458, 1.259, 21.94], [0.21, 1.214, 23.893], [2.049, 1.457, 19.815], [7.208, 8.905, 23.951], [9.047, 5.294, 18.317], [5.458, 6.507, 21.943], [5.155, 3.775, 14.643], [8.96, 2.508, 23.526], [1.959, 7.761, 23.53], [0.133, 2.588, 20.087], [7.243, 5.71, 20.29], [0.21, 5.099, 22.427], [5.461, 9.23, 22.134], [3.711, 5.097, 22.425], [7.211, 1.212, 23.897], [0.32, 9.304, 18.666], [7.211, 5.096, 22.424], [1.959, 6.511, 21.945], [1.96, 2.508, 23.522], [7.211, 10.346, 22.423], [3.71, 3.654, 23.95], [7.083, 2.516, 16.385], [5.642, 4.695, 18.412], [3.938, 6.458, 17.925], [2.378, 5.695, 12.012], [3.576, 4.588, 14.699], [5.463, 2.422, 15.719], [7.823, 5.836, 14.495], [2.246, 1.204, 15.669], [9.224, 8.535, 15.663], [2.398, 3.535, 13.884], [10.201, 9.744, 14.74], [9.136, 1.477, 16.05], [9.0, 7.162, 14.614], [1.878, 0.214, 18.222], [4.472, 7.175, 12.175], [1.911, 2.916, 18.339], [1.428, 2.532, 14.931], [3.826, 8.997, 16.743], [0.381, 1.584, 13.819], [4.006, 8.235, 18.32], [1.617, 5.47, 18.244], [2.092, 6.839, 16.273], [5.014, 0.814, 15.307]]}, "structure_after_r2SCAN": {"cell_angstrom": [10.5, 10.5, 29.0], "elements": "Si O O O O Si Si O O O Si O Si O O Si Si O Si Si O O O O O O O Si O O Si O O O O O O O Si O Si Si O O Si O Si O O O O Si O O O O Si O O O Si O O Si O O Si O O Si Si Si O O O O Hf O O Hf Hf O O O O O Hf O O O O O Hf O O O Hf O O O O O O Hf O O Hf Hf Hf O O O O O Hf O O Hf Hf Hf O O Hf O O Hf O O O O Hf Hf O O Hf O Hf O Hf Hf O Hf Hf O O O O O Ge Ge Ge O Ge O O Pr O O O O Ge O O Ge O Pr O", "tags": "11111010010010001101010101001101001111001001101010010010000111100101101111211121121112111212112221221111212212122111111222222121212211222212222211111111111111111111111", "positions_angstrom": [[5.875, 6.235, 12.517], [7.039, 9.741, 11.831], [2.495, 8.412, 11.107], [8.856, 0.392, 13.221], [8.322, 4.692, 12.947], [1.683, 9.349, 5.772], [9.126, 6.96, 9.44], [3.358, 4.165, 8.367], [4.925, 0.256, 5.529], [3.794, 5.678, 14.333], [9.61, 0.079, 5.956], [5.833, 0.377, 7.996], [3.254, 1.937, 11.178], [0.012, 7.313, 8.648], [5.95, 8.423, 5.2], [5.747, 9.278, 8.266], [8.016, 2.47, 9.838], [2.203, 3.133, 11.331], [7.364, 8.308, 6.044], [5.976, 3.051, 11.765], [2.105, 6.207, 7.615], [0.215, 4.419, 12.222], [8.967, 1.576, 5.778], [6.875, 7.045, 11.511], [4.511, 8.769, 7.32], [5.739, 8.84, 9.811], [7.072, 8.589, 7.627], [4.584, 9.181, 5.726], [8.406, 1.088, 10.613], [2.702, 0.502, 11.674], [1.116, 0.447, 8.077], [4.568, 2.324, 11.991], [8.209, 4.13, 6.468], [3.106, 8.949, 5.048], [8.299, 8.873, 16.299], [6.495, 6.342, 14.016], [6.484, 2.905, 10.214], [6.974, 2.0, 12.575], [8.014, 2.541, 6.7], [8.266, 6.064, 8.368], [10.392, -0.126, 13.352], [0.682, 6.831, 7.243], [0.907, 7.991, 6.165], [0.456, 9.758, 12.001], [7.009, 8.486, 10.793], [1.533, 2.036, 8.062], [7.768, 0.671, 12.046], [8.243, 2.182, 8.272], [1.389, 5.032, 9.823], [2.145, 10.183, 7.084], [6.48, 2.259, 6.292], [1.763, 9.849, 11.031], [10.131, 0.107, 7.513], [10.202, 5.732, 6.587], [5.744, 4.646, 12.08], [7.892, 6.78, 5.875], [8.597, 5.654, 6.819], [3.987, 2.076, 7.102], [8.492, 9.428, 5.636], [9.384, 6.143, 10.814], [1.56, 4.597, 11.384], [3.65, 6.417, 9.836], [8.915, 3.643, 10.494], [5.31, 1.259, 6.733], [0.48, 10.253, 5.078], [3.608, 1.814, 9.614], [3.064, 2.584, 8.3], [1.282, 10.3, 9.56], [8.382, 8.324, 9.934], [2.675, 5.5, 8.935], [3.254, 6.999, 11.319], [9.262, 4.752, 11.626], [4.869, 1.964, 17.084], [4.394, 2.034, 19.676], [2.459, 8.586, 22.084], [7.868, 4.692, 15.982], [7.711, 8.935, 18.287], [9.133, 7.644, 18.821], [9.457, 8.586, 22.083], [4.172, -0.069, 16.734], [2.478, 6.083, 19.812], [4.209, 8.26, 23.897], [4.305, 7.211, 20.14], [11.034, 7.77, 16.673], [0.728, -0.55, 20.239], [2.454, 0.614, 21.883], [0.71, 3.355, 18.45], [0.712, 4.647, 20.242], [4.102, 4.622, 20.192], [5.958, 3.335, 22.083], [9.492, 2.244, 18.016], [9.459, 3.338, 22.086], [5.848, 5.706, 19.727], [3.436, 4.02, 16.311], [4.207, 0.567, 23.837], [0.707, 5.82, 23.847], [4.209, 9.699, 22.366], [0.731, 2.578, 16.229], [7.708, 5.818, 23.842], [2.459, 3.338, 22.081], [0.769, 7.197, 20.009], [7.759, -0.567, 20.148], [4.191, -0.434, 20.265], [5.902, 0.781, 19.795], [0.71, 3.008, 23.896], [6.348, 7.475, 18.677], [5.958, 7.114, 23.473], [0.707, 9.701, 22.367], [7.918, 3.606, 17.74], [7.706, 3.008, 23.898], [2.562, 7.636, 18.414], [0.707, 8.262, 23.896], [9.456, 0.614, 21.886], [7.567, 1.997, 19.508], [4.047, 3.603, 18.21], [5.981, -0.337, 18.089], [9.616, -0.339, 18.15], [9.368, 0.952, 19.746], [9.594, 5.966, 19.797], [9.457, 7.114, 23.473], [9.459, 5.866, 21.889], [4.209, 5.818, 23.845], [5.957, 1.863, 23.472], [5.955, 0.613, 21.886], [0.707, 0.568, 23.839], [2.545, 0.857, 19.758], [7.706, 8.26, 23.897], [9.559, 4.759, 18.178], [5.956, 5.861, 21.889], [5.552, 3.245, 14.558], [9.458, 1.863, 23.472], [2.457, 7.115, 23.476], [0.616, 1.971, 19.959], [7.747, 5.089, 20.196], [0.708, 4.453, 22.374], [5.959, 8.585, 22.081], [4.209, 4.452, 22.371], [7.708, 0.567, 23.843], [0.793, 8.717, 18.636], [7.708, 4.45, 22.371], [2.456, 5.866, 21.892], [2.458, 1.863, 23.469], [7.709, 9.701, 22.369], [4.208, 3.009, 23.896], [7.53, 2.082, 16.287], [6.1, 4.116, 18.386], [4.433, 5.946, 17.948], [2.343, 5.856, 12.031], [3.965, 4.017, 14.647], [5.91, 1.903, 15.631], [7.977, 5.527, 14.484], [2.729, 0.55, 15.533], [9.67, 8.034, 15.61], [2.701, 2.988, 13.955], [10.368, 9.343, 14.605], [9.495, 0.896, 16.099], [9.329, 6.675, 14.593], [2.368, -0.322, 18.139], [4.546, 7.139, 12.251], [2.441, 2.366, 18.332], [1.835, 1.937, 15.033], [4.321, 8.417, 16.776], [0.563, 1.202, 13.988], [4.475, 7.725, 18.415], [2.064, 4.94, 18.159], [2.715, 6.359, 16.284], [5.529, 0.27, 15.23]]}, "notes_on_the_results": {"known_limit": "Where our DFT code holds a lanthanide's 4f shell in the core, it uses pslibrary's PAW files with an added f projector. That projector was set by agreement with VASP, so a repeat in VASP isn't wholly independent. "}, "run_times": ["melt and quench of 2 cells with the learned potential PET-MAD, 64 runs (167 atoms): 2,354 to 7,652 s each on 4 vCPUs (AMD EPYC, Intel Xeon).", "r²SCAN relaxation in our DFT code, 128 runs (167 atoms): 115 to 1,089 s each on 16 vCPUs (AMD EPYC, Intel Xeon).", "HSE06 single point in our DFT code, 4 runs (167 atoms): 449 to 905 s each on 16 vCPUs (AMD EPYC, Intel Xeon)."]}